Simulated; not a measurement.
{"formula": "Ba4Pd2Bi5", "space_group": "P2/m", "property": "electric field gradients and quadrupole couplings", "method": {"name": "r²SCAN+rVV10", "program": "our DFT code", "known_error": "In our tests on 74 crystals, 83 quadrupole couplings of various elements lay typically 10% from the measured ones, and within 25% four times in five, though small ones can be far off."}, "notes": ["The gradients are for atoms at rest. Vzz is the tensor's principal value of largest size. A coupling is the size of eQVzz/h, for the isotope's tabulated quadrupole moment Q (Stone, IAEA, INDC(NDS)-0833, 2021, and for Bi arXiv:2503.19488). A site's number counts its element's sites in the structure's order. The gradients are calculated with harder PAW data than usual, which can change the gradients at elements other than Bi by about a tenth.", "Spin–orbit coupling is left out, which can move the gradients at and beside Bi. In our tests it moved some heavy elements' by next to nothing, and Bi's in Bi₂Se₃ by over half.", "The gradient at Pd is what is left of large parts that cancel. In our repeats of gradients over 0.3 × 10²¹ V/m² that passed our other checks, our DFT code's and VASP's sizes differed by over a quarter at 3 of 36 sites of Pd and 12 of 55 of Pt."], "caution": "Some of these results are doubtful; see the notes after them.", "values": {"sites": {"Ba1": {"Vzz_1e21_V_per_m2": -7.45, "asymmetry": 0.83, "isotope": "137Ba", "quadrupole_coupling_size_MHz": 42.5, "highest_NQR_line_MHz": 23.6}, "Ba2": {"Vzz_1e21_V_per_m2": -3.77, "asymmetry": 0.2, "isotope": "137Ba", "quadrupole_coupling_size_MHz": 21.5, "highest_NQR_line_MHz": 10.8}, "Pd": {"Vzz_1e21_V_per_m2": 8.38, "asymmetry": 0.66, "isotope": "105Pd", "quadrupole_coupling_size_MHz": 134, "highest_NQR_line_MHz": 37.5}, "Bi1": {"Vzz_1e21_V_per_m2": -98.6, "asymmetry": 0.81, "Vzz_axis": "along b", "isotope": "209Bi", "quadrupole_coupling_size_MHz": 1006, "highest_NQR_line_MHz": 158}, "Bi2": {"Vzz_1e21_V_per_m2": 72.8, "asymmetry": 0.9, "Vzz_axis": "along c", "isotope": "209Bi", "quadrupole_coupling_size_MHz": 743, "highest_NQR_line_MHz": 115}, "Bi3": {"Vzz_1e21_V_per_m2": -68.3, "asymmetry": 0.94, "Vzz_axis": "along b", "isotope": "209Bi", "quadrupole_coupling_size_MHz": 697, "highest_NQR_line_MHz": 107}}}, "structure": {"cell": {"a": 7.986, "b": 4.998, "c": 9.488, "beta": 91.08}, "sites": [["Ba", "2m", 0.2531, 0, 0.6049], ["Ba", "2m", 0.2794, 0, 0.1349], ["Pd", "2n", 0.4252, 0.5, 0.37], ["Bi", "1b", 0, 0.5, 0], ["Bi", "2n", 0.0839, 0.5, 0.3483], ["Bi", "2n", 0.3796, 0.5, 0.8667]], "relaxed_in": "r²SCAN+rVV10", "starting_structure": "a calculated one from the Alexandria database"}, "ground_state": {"method": "r²SCAN+rVV10", "program": "our DFT code", "energy_above_hull_meV_per_atom": 87, "magnetic_order": "none"}, "notes_on_the_results": {"notes": ["By Löwdin's projections, Bi1's p orbital along the axis of Vzz holds 1.40 electrons, and the two across it 0.95 each on average; Bi2's p orbital along the axis of Vzz holds 0.95 electrons, and the two across it 1.27 each on average; Bi3's p orbital along the axis of Vzz holds 1.37 electrons, and the two across it 1.05 each on average. These counts move charge from anions to cations, so they compare only between sites with like neighbours, and to about 0.03 electron. In our tests such counts followed large changes of a gradient, but not always those of about 10%.", "At Ba1, Ba2 and Pd, a coarser mesh of k-points may change the gradient by up to a quarter, or by 0.04 × 10²¹ V/m² where it is small.", "Where the asymmetry is near 1, Vzz's sign and axis say little."]}, "run_times": {"this_property": ["Our DFT code, r²SCAN+rVV10 single point with electric field gradients, 2 runs (11 atoms, 800 eV cutoff): 35 s (240 k-points) and 2.5 min (480 k-points) on 16 vCPUs.", "Our DFT code, r²SCAN+rVV10 single point (11 atoms, 240 k-points): 37 s on 16 vCPUs (Intel Xeon).", "Together these used 59 vCPU-minutes."]}}